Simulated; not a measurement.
{"formula": "Yb2(C2O4)(HPO3)2·4H2O", "space_group": "P-1", "property": "band gap", "method": {"name": "HSE06, without phonons or spin–orbit coupling", "program": "dft", "known_error": "We have no test on such magnets, and in our tests on 44 magnetic insulators of 3d metals HSE06 missed the measured gap by 0.7 eV on average."}, "notes": ["The least direct gap is taken within one spin.", "Spin–orbit coupling, which is left out, splits a partly filled f shell, and may change this gap markedly.", "Coordinates of k are in the reciprocal axes of the conventional cell.", "The remaining notes are on the crystal's structure and ground state.", "r²SCAN binds trivalent Yb too weakly, by about 0.6 eV for each Yb atom beyond its usual error, and divalent YbCl₂ by 0.4, in our tests against measurement. It also puts Yb's filled 4f levels too high, which narrows the gap of a compound of divalent Yb or closes it.", "r²SCAN can choose the wrong magnetic order, or give one to a crystal that really has none."], "caution": "The crystal's structure or ground state is in some doubt; see the notes after the results.", "structure": {"cell": {"a": 6.391, "b": 6.794, "c": 7.49, "alpha": 110.76, "beta": 94.76, "gamma": 91}, "sites": [["Yb", "2i", 0.1239, 0.2199, 0.4338], ["H", "2i", 0.1695, 0.5164, 0.8153], ["H", "2i", 0.2766, 0.3208, 0.8532], ["H", "2i", 0.3903, 0.7082, 0.2922], ["H", "2i", 0.5481, 0.1549, 0.9346], ["H", "2i", 0.5436, 0.7612, 0.8694], ["C", "2i", 0.0681, 0.9092, -0.0002], ["P", "2i", 0.3317, 0.7438, 0.4757], ["O", "2i", 0.0662, 0.7591, 0.8421], ["O", "2i", 0.1699, 0.9247, 0.1541], ["O", "2i", 0.1788, 0.5634, 0.4651], ["O", "2i", 0.1975, 0.9399, 0.5349], ["O", "2i", 0.2003, 0.3677, 0.7572], ["O", "2i", 0.4242, 0.2152, 0.9952], ["O", "2i", 0.468, 0.2315, 0.3927]], "relaxed_in": "r²SCAN", "starting_structure": "a measured one from the Crystallography Open Database"}, "values": {"band_gap_eV": 4.67, "gap_type": "indirect, but nearly direct", "valence_top_at": "zone-boundary point k = (0.5, −0.5, 0)", "conduction_bottom_at": "zone-boundary point k = (0, 0.5, −0.5)", "least_direct_gap_eV": 4.69, "least_direct_gap_at": "zone-boundary point k = (0.5, −0.5, 0)", "band_gap_with_spin_orbit_eV": null}, "ground_state": {"method": "r²SCAN", "program": "dft", "energy_above_hull_meV_per_atom": 109, "band_gap_eV": 0.89, "band_gap_with_spin_orbit_eV": 0.75, "magnetic_order": "ferromagnetic", "kind_of_order_is_decided_in_this_method": false}, "notes_on_the_results": {"notes": ["Both edges belong to the minority spin.", "HSE06 with spin–orbit coupling isn't set up here for magnets. The change that the coupling makes in r²SCAN would leave a gap of 4.53 eV, but what it does to this partly filled shell there needn't hold in HSE06.", "The remaining notes are on the crystal's structure and ground state.", "The magnetic order is undecided, since the lowest states are too close to rank with confidence.", "The gap depends on the order: in r²SCAN and on the same k-points, another state, with opposed spins and no net moment, has a gap that is 0.10 eV wider."]}, "run_times": {"this_property": ["HSE06 single point with band energies (30 atoms, 30 k-points, bands at 8 k-points, spin-polarised): 15 min on 16 vCPUs (AMD EPYC)."]}}